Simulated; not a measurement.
{"formula": "Na2CaPuO4", "space_group": "P2/m", "property": "magnetic ordering temperature, exchange couplings and magnons", "method": {"name": "r²SCAN+U (U = 1 eV on Pu) fit to collinear orders' energies, with a classical Monte Carlo", "program": "The DFT code and UppASD 6.0.2", "known_error": "Our tests had too few crystals with such spins to give its error."}, "notes": ["The couplings are from the energies of collinear orders, with the relaxed crystal held. 20 runs were made, in cells of up to 32 atoms. The k-meshes have 24 to 48 points.", "The Curie–Weiss temperature is much rougher than an ordering temperature, and can have the wrong sign where couplings compete.", "With the same couplings, quantum spins S would have mean-field and Curie–Weiss temperatures (S + 1)/S times as large as these classical ones.", "With a U the couplings and magnons may still be too strong. Classical spins order too low, which can hide that in the temperature.", "The remaining notes are on the crystal's structure and ground state.", "With spin–orbit coupling a gap in r²SCAN+U is usually too narrow, so it needn't be nearer the real one than the gap without.", "r²SCAN+U can choose the wrong magnetic order, or give one to a crystal that really has none."], "caution": "Some of these results are doubtful; see the notes after them.", "structure": {"cell": {"a": 5.803, "b": 3.47, "c": 5.897, "beta": 109.15}, "sites": [["Na", "1a", 0, 0, 0], ["Na", "1f", 0, 0.5, 0.5], ["Ca", "1e", 0.5, 0.5, 0], ["Pu", "1g", 0.5, 0, 0.5], ["O", "2m", 0.2874, 0, 0.7425], ["O", "2n", 0.2816, 0.5, 0.2734]], "relaxed_in": "r²SCAN+U (U = 1 eV on Pu)", "starting_structure": "a calculated one from the Alexandria database"}, "values": {"neel_temperature_K": null}, "ground_state": {"method": "r²SCAN+U", "program": "dft", "energy_above_hull_meV_per_atom": 4, "magnetic_order": "antiferromagnetic"}, "notes_on_the_results": {"notes": ["Because of the f moments of Pu, none of the figures below is given as a value.", "They are fitted to E = −Σ J e·e over pairs of unit vectors, so a positive J favours parallel spins. There are 7 couplings, out to 6.9 Å, which take in those of longer bonds. The fit misses the energies by 0.00 meV per spin, where those energies span 14 meV per spin. The spins are Pu 4.0 μB, by the orders' net moments. Spin–orbit coupling is left out, and the functional describes the f moments of Pu badly, so what follows may be far from the truth.", "The chief couplings in meV, each with the first atom's number of such neighbours and how their spins lie: Pu–Pu −6.72 (2 at 3.47 Å, opposed), −0.04 (2 at 5.80 Å, opposed), −0.07 (2 at 5.90 Å, opposed), +0.03 (4 at 6.76 Å, parallel), −0.01 (2 at 6.78 Å, parallel), +0.03 (4 at 6.84 Å, parallel), +0.12 (2 at 6.94 Å, parallel).", "All of one atom's couplings add up to: Pu +14.1 meV. In such a sum each counts as positive where it favours this order. In the model, parallel spins lie 14 meV per spin above this order, with the structure held.", "In the model this order is stable against every small turn, so no spiral, canting or other order lies lower.", "In a classical Monte Carlo (UppASD) it orders at 13 K, against 55 K in mean field. In one direction its order has next to no stiffness, since its layers or chains are hardly coupled or since couplings cancel, and a lone layer or chain of such spins never quite orders. So the Monte Carlo's figure is only an estimate: the temperature at which the order spreads across the finite sample that was simulated, or across one of its layers. Whether and where the real crystal orders would depend on its anisotropy and on quantum fluctuations, which are left out. The Curie–Weiss temperature is −51 K for these classical spins.", "Magnons, by UppASD's linear spin-wave theory without anisotropy: their band is 7.2 meV wide, and long waves travel at 3.7 km/s in the fastest direction and 0.55 in the slowest.", "The remaining notes are on the crystal's structure and ground state.", "The ground state's moments on plutonium are the spins alone, without the orbital moments that spin–orbit coupling brings. The real moments on plutonium, and their order, may be quite different, or they may vanish."]}, "run_times": {"this_property": ["r²SCAN+U single point, 14 runs (16 atoms, spin-polarised): from 39 s to 72 s (both of those: 40 k-points) on 4 vCPUs (Intel Xeon), summing to 13 min.", "r²SCAN+U single point, 6 runs (32 atoms, 24 k-points, spin-polarised): 18 to 31 s each on 16 vCPUs, summing to 2.5 min.", "UppASD, classical Heisenberg Monte Carlo temperature scan with the model's ground state and spin waves (2 spins and 18 couplings per cell, supercells of some thousands of spins): 25 s on 16 vCPUs (AMD EPYC).", "Together these used 98 vCPU-minutes."]}}